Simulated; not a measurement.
{"formula": "BeCN2", "space_group": "I-4m2", "property": "point defect", "of": {"defect": "Fe on Be's site"}, "method": {"name": "HSE06 supercell at one k-point, with the atoms held where r²SCAN left them after a search in PBEsol, and corrected for its size", "program": "VASP 6.6.1, with our DFT code for the band gap and the permittivities, and pydefect 0.10.1 for the correction", "known_error": "Twelve levels of V to Ni in five semiconductors, none an oxide or halide, lay 0.2 eV too near the valence band on average and up to 0.75."}, "notes": ["Charges from +4 to −4 were calculated, in a supercell of 80 atoms whose images lie 9.5 Å apart. There, at one mean-value k-point, away from Γ, VASP relaxed 49 defect structures with PBEsol, and then, with r²SCAN, the best at each charge that the defect held. A relaxation stops, often at its first step in the second functional, once it is predicted to gain under 4 meV more in the first or 8 meV in the second, and that gain is counted. One that runs out of steps may have up to 50 meV left. The size correction (after Kumagai and Oba) uses a static permittivity of 4.4 to 10.4 by axis.", "Where Fe has a partly filled d or f shell, its levels are less sure, since its structures and spins come from semilocal functionals, and a hybrid too can misplace such a shell.", "An electron that might trap itself beside it wasn't sought. Only the nearest neighbours are listed, so longer bonds may be left out.", "The remaining notes are on the crystal's structure and ground state.", "The gap in r²SCAN is typically 20 to 30% too narrow, by our tests."], "caution": "Some of these results are doubtful; see the notes after them.", "structure": {"cell": {"a": 2.97, "c": 8.571}, "sites": [["Be", "2a", 0, 0, 0], ["C", "2c", 0, 0.5, 0.25], ["N", "4f", 0, 0.5, 0.1076]], "relaxed_in": "r²SCAN", "starting_structure": "a calculated one from the Alexandria database"}, "values": {"host_band_gap_eV": 5.01, "stable_charges": [1, 0, -1, -3], "transition_levels": [{"charges": "+1/0", "above_valence_band_eV": 0.74, "below_conduction_band_eV": 4.27}, {"charges": "0/-1", "above_valence_band_eV": 3.92, "below_conduction_band_eV": 1.08}, {"charges": "-1/-3", "above_valence_band_eV": 4.67, "below_conduction_band_eV": 0.34}]}, "ground_state": {"method": "r²SCAN", "program": "our DFT code", "energy_above_hull_meV_per_atom": 57, "magnetic_order": "none"}, "notes_on_the_results": {"notes": ["VASP then ran HSE06 on six of the defect's structures and on the perfect cell, with the atoms held. Those are the states that were stable in r²SCAN or might become so, with any other spin that lay lowest in PBEsol but that neither of the two could hold, and the hybrid hasn't tested any other charge. The valence-band top is the perfect cell's highest level, moved by r²SCAN's step from its k-point to the true top, and the gap of 5.0 eV is HSE06's by our DFT code.", "As the Fermi level rises through the gap, the defect's charge goes from +1 to 0, then −1, then −3. (+1/0) lies 0.74 eV above the valence-band top and 4.27 eV below the conduction-band bottom. (0/−1) lies 3.92 eV above the valence-band top and 1.08 eV below the conduction-band bottom. (−1/−3) lies 4.67 eV above the valence-band top and 0.34 eV below the conduction-band bottom. It takes more than one electron at once (negative U), and there the charge −2 lies 0.48 eV higher.", "Counting from the valence-band top, the study from r²SCAN's energies, in the same gap, has (+1/0) at 1.27 eV; (0/−1) at 3.44 eV; (−1/−2) at 4.72 eV; (−2/−3) at 4.83 eV.", "At a charge of 0, with four unpaired electrons and 95% of the atoms' spin on one Fe, it has 4 N at 2.01 Å, where Be had 4 N at 1.75 Å. At a charge of −1, with three unpaired electrons and 97% of the atoms' spin on one Fe, it has 4 N at 2.04 to 2.08 Å, where Be had 4 N at 1.75 Å. At a charge of +1, with five unpaired electrons and 87% of the atoms' spin on one Fe, it has 4 N at 1.95 Å, where Be had 4 N at 1.75 Å. At a charge of −3, with five unpaired electrons and 81% of the atoms' spin on one Fe, it has 5 N at 2.05 to 2.30 Å and 1 Be at 2.35 Å, where Be had 4 N at 1.75 Å (of which 1 N is now 3.29 Å away), and lies 1.2 Å off the site, and 2 C atoms have moved 0.7 to 0.8 Å off their sites.", "In HSE06 some of the charge is in a band at a charge of +2, so that state is left out.", "At a charge of −2, HSE06 leaves a force of 0.8 eV/Å, net of any in the perfect cell, on an atom of a localised state that misses being stable by 0.48 eV, so that state might gain up to some tenths of an eV by relaxing.", "In the study in r²SCAN, the last electron at a charge of −3 is bound hardly more deeply, if at all, than one that traps itself in the perfect crystal, which gains perhaps 0.74 eV with its self-interaction avoided. So it may belong or pass to the host, and that charge may not be stable. HSE06 often makes so wide a gap too narrow, by a few tenths of an eV or, in the widest, by over 2 eV, so levels may lie further from one edge or both than is given, and one just inside the true gap may be missed.", "The remaining notes are on the crystal's structure and ground state.", "The crystal lies 57 meV per atom above another structure of this formula, one from our own calculations in space group Cmc2_1."]}, "run_times": {"this_property": ["Our DFT code, r²SCAN single point (4 atoms, 243 k-points): 4 s on 4 vCPUs (AMD EPYC).", "Our DFT code, HSE06 single point with band energies (4 atoms, 147 k-points, bands at 4 k-points): 41 s on 16 vCPUs (AMD EPYC).", "Our DFT code, r²SCAN single point with band energies (4 atoms, 512 k-points, bands at 4 k-points): 4 s on 4 vCPUs (AMD EPYC).", "Our DFT code, r²SCAN DFPT Γ-point phonons, permittivity and Born charges with their ground state (4 atoms, 243 k-points, further k-points of its own for the field's response): 11 s on 4 vCPUs (AMD EPYC).", "pydefect, finite-size charge corrections, 59 runs: 2 to 8 s each on 4 vCPUs (AMD EPYC), summing to 3.5 min.", "Its runs, timed or not, include those on the perfect crystal, and the semilocal search for the defect's structures."]}}